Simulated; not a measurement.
{"formula": "HoPtSb", "space_group": "F-43m", "property": "Raman spectrum", "method": {"name": "harmonic modes at Γ, from force constants, Born charges and Raman tensors by perturbation theory in r²SCAN, with Placzek's formula for a powder's areas at 532 nm and 300 K, off resonance", "program": "Our DFT code, with our own scripts for the modes, their symmetries and their areas", "known_error": "In our tests on 40 insulators, half of 110 measured Raman lines were met within 1.4%, and nine in ten within 7%."}, "notes": ["Strongest means of largest area. Widths aren't calculated, and a narrow line may stand taller.", "Only a few kinds of bond are examined in naming a mode's motion, so it may also stretch others.", "Polar modes are given at their transverse frequencies, with only the Raman area that is scattered within about 15 cm⁻¹ of those. Their longitudinal and oblique waves scatter at other frequencies, and are left out of the lines, the total and the shares.", "Our tests of these vibrations against measurement had no crystal with a partly filled 4f shell in the core.", "Stability away from Γ wasn't calculated.", "The values leave out spin–orbit coupling.", "The remaining notes are on the crystal's structure and ground state.", "Ho is calculated as trivalent, with its 4f electrons held in the core, so their moment and levels are left out. Its PAW file is pslibrary's, regenerated with an added f projector that was set by agreement with VASP.", "The ground state's band edges weren't searched for again with spin–orbit coupling, so its gap with that may be too wide. The ground state's two gaps alone don't show whether spin–orbit coupling has inverted the bands.", "With spin–orbit coupling a gap in r²SCAN is usually too narrow, unless the bands are inverted, so it needn't be nearer the real one than the gap without.", "The ground state's values with spin–orbit coupling are our DFT code's without it, plus the changes that VASP finds in r²SCAN, since our DFT code can't add it with our PAW files that hold 4f electrons in the core."], "caution": "Some of these results are doubtful; see the notes after them.", "values": {"lines_allowed_by_symmetry": 2, "strongest_line_cm-1": null, "strongest_line_percent_of_area": null, "strongest_line_efficiency_1e-9_per_cm_per_sr": null, "total_efficiency_1e-9_per_cm_per_sr": null, "lines": [{"frequency_cm-1": 128, "symmetry": "T2", "area_percent_of_strongest": null, "kinetic_energy_and_motion": "Pt 56%, Sb 33%; stretches Pt–Sb"}, {"frequency_cm-1": 151, "symmetry": "T2", "area_percent_of_strongest": null, "kinetic_energy_and_motion": "Ho 55%, Sb 42%"}], "optical_modes_by_where_symmetry_allows_them": {"Raman and infrared": "2T2"}, "mean_electronic_permittivity": 18.09}, "structure": {"cell": {"a": 6.548}, "sites": [["Ho", "4a", 0, 0, 0], ["Pt", "4c", 0.25, 0.25, 0.25], ["Sb", "4b", 0.5, 0.5, 0.5]], "relaxed_in": "r²SCAN", "starting_structure": "a calculated one from the Materials Project"}, "ground_state": {"method": "r²SCAN", "program": "our DFT code", "energy_above_hull_meV_per_atom": 0, "magnetic_order_without_4f_moments": "none"}, "notes_on_the_results": {"notes": ["In r²SCAN the least direct gap is only 0.39 eV, under our limit of 0.7 eV, below which a response of third order depends strongly on the gap, and may not be converged. So the lines' areas are unsettled, and nothing that rests on them counts as a value.", "By the unsettled areas, the line of largest area, at 128 cm⁻¹ and of symmetry T2, has an efficiency of 121629 × 10⁻⁹ per cm and steradian, and 79% of the area of all the transverse lines. Together, they have 153330 × 10⁻⁹ per cm and steradian.", "With a least direct gap of only 0.39 eV in r²SCAN, the Raman strengths are rough, and in our test a gap of 1.2 eV gave ZnO the wrong strongest line. They grow fast as a gap narrows, so any error in the gap shows in them, and a laser of 2.33 eV that is near the real gap, or above it, gives other strengths, by resonance.", "The remaining notes are on the crystal's structure and ground state.", "Without spin–orbit coupling, a narrow gap in r²SCAN of a compound of Sb, Te, Hg or Tl can be too wide as well as too narrow."]}, "run_times": {"this_property": ["Our DFT code, r²SCAN DFPT Γ-point phonons, permittivity and Born charges with their ground state (3 atoms, 8×8×8 k-mesh, 10×10×10 non-uniform k-mesh for the field's response in a reduced basis): 2.6 min on 4 vCPUs (AMD EPYC).", "Our DFT code, r²SCAN DFPT Raman tensors and χ⁽²⁾ with their ground state (3 atoms, 5×5×5 k-mesh, 8×8×8 non-uniform k-mesh for the field's response in a reduced basis): 94 s on 16 vCPUs (AMD EPYC).", "Together these used 35 vCPU-minutes."]}}